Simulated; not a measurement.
{"formula": "Cd2Sn2Sb3As", "space_group": "C2", "property": "Mössbauer parameters", "of": {"nucleus": "121Sb"}, "method": {"name": "r²SCAN+rVV10", "program": "dft", "known_error": "In our tests its isomer shifts missed 16 measured ones by 0.5 mm/s on average, and its quadrupole couplings missed 83 measured ones of various elements, three of them Sb's, by 10% in the median."}, "notes": ["The parameters are for atoms at rest. The coupling is eQVzz, for a tabulated quadrupole moment Q of −543 mb (Stone, IAEA, INDC(NDS)-0833, 2021). A site's number counts its element's sites in the structure's order.", "The isomer shift is against InSb, from the density at the nucleus by a straight line that is fitted to measured shifts. In our tests that line put InSb itself at +0.47 mm/s, and not at zero. How well it ranks similar crystals hasn't been tested.", "Spin–orbit coupling is left out, which can move the gradients at and beside Sn and Sb. In our tests it moved some heavy elements' by next to nothing, and Bi's in Bi₂Se₃ by over half."], "caution": "The crystal's structure or ground state is in some doubt; see the notes after the results.", "values": {"sites": {"Sb1": {"isomer_shift_mm_per_s": -0.1, "quadrupole_coupling_mm_per_s": 10.91, "Vzz_1e21_V_per_m2": -24.9, "asymmetry": 0.64, "Vzz_axis": "at 37° to its shortest bond (to Cd)"}, "Sb2": {"isomer_shift_mm_per_s": -0.11, "quadrupole_coupling_mm_per_s": 10.82, "Vzz_1e21_V_per_m2": -24.7, "asymmetry": 0.7, "Vzz_axis": "at 36° to its shortest bond (to Cd)"}}, "mean_isomer_shift_mm_per_s": -0.11}, "structure": {"cell": {"a": 14.137, "b": 6.446, "c": 6.414, "beta": 116.46}, "sites": [["Cd", "4c", 0.1187, 0, 0.8555], ["Sn", "4c", 0.1218, 0.5239, 0.3821], ["Sb", "2a", 0, 0.2653, 0], ["Sb", "4c", 0.2497, 0.2648, 0.7545], ["As", "2b", 0, 0.7585, 0.5]], "relaxed_in": "r²SCAN+rVV10", "starting_structure": "a calculated one from the Open Quantum Materials Database"}, "ground_state": {"method": "r²SCAN+rVV10", "program": "dft", "energy_above_hull_meV_per_atom": 9, "magnetic_order": "none"}, "notes_on_the_results": {"notes": ["By Löwdin's projections, Sb1's valence shell holds 1.71 s and 3.84 p electrons, of which the p orbital along the axis of Vzz holds 1.55 electrons, and the two across it 1.15 each on average; Sb2's valence shell holds 1.70 s and 3.85 p electrons, of which the p orbital along the axis of Vzz holds 1.56 electrons, and the two across it 1.14 each on average. These counts move charge from anions to cations, so they compare only between sites with like neighbours, and to about 0.03 electron. They can explain a change of tens of percent in a gradient, but no smaller one. In a few test crystals an s electron was worth about −19 mm/s of shift, and a p electron +1.", "The remaining notes are on the crystal's structure and ground state.", "The ground state's bands, in r²SCAN+rVV10, touch or overlap only slightly, and that functional can close a real gap."]}, "run_times": {"this_property": ["r²SCAN+rVV10 single point with electric field gradients, 2 runs (8 atoms): 32 s (720 k-points) and 89 s (1,620 k-points) on 16 vCPUs (AMD EPYC).", "r²SCAN+rVV10 single point (8 atoms, 320 k-points): 39 s on 16 vCPUs (AMD EPYC).", "Together these used 43 vCPU-minutes."]}}